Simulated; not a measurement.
{"step": "CF3C(O)2CHC(CF3)O* → CHC(CF3)O* + CF3C(O)O*", "face": "Ru(0001)", "about": "Part of a network of reactions for the thermal atomic layer deposition of Ru on itself. The slab was cut from the crystal at rev-vdW-DF2's lattice (a = 2.711, c = 4.276 Å), and is 6.4 Å thick, with its lowest 50% of atoms held. In rev-vdW-DF2's tests of this slab with Cl, CO and an adatom, a finer k-mesh than the energies' moved an energy of adsorption by up to 0.01 eV (0.5%), a wider cell (where the site was the same) by 0.01 eV (0.6%), and more held layers by 0.07 eV (3.3%), where the percentages are of those energies' mean size.", "method": "Plane-wave PAW DFT in our DFT code. rev-vdW-DF2 made the structures and vibrations, from starts that learned potentials proposed, and r²SCAN+rVV10, optB88-vdW and RPBE are single points on those structures. optB88-vdW is close kin to rev-vdW-DF2, so their agreement shows little, and RPBE has no dispersion, so it binds large fragments too weakly. A star marks what is adsorbed. Each fragment is alone in its cell on a clean face, where a film that grows is crowded and rough. Energies are electronic, with no zero-point energy unless they say so. The slab is Ru100, with its lowest 50 atoms held, in a cell of 1.59 nm² by 25 Å, with a dipole correction. Its k-mesh is 2×2 shifted for structures and 3×3 shifted for energies, which are extrapolated from a Gaussian smearing of 0.2 eV. Each energy had a search for lower electronic states. rev-vdW-DF2's also tested for a magnet, and the other methods have spin only where it found one. Wavenumbers are with the slab held still, so by the reduced mass the stretch of a bond to one of its atoms is too low, by up to about half where that atom is much the lighter. Reactants and products are each at their lowest found, and apart, from runs that aren't among those timed here. Atoms count as bonded within 1.22 times the sum of their covalent radii plus 0.1 Å, and hollows of different stacking aren't told apart.", "search": "The learned potential PET-MAD began 18 scans and 40 guesses with the bonds half made, and refined the lowest, which it also tried at 24 other places. Another learned potential climbed from 32 copies of the lowest tops. DFT tried 2 of the lowest paths, and a lower one may exist. Moves between sites and conformers are taken to be faster than the step. One calculator jumped between all these structures, which is the likely cause of any warning on its trajectory's energy.", "known_errors": ["Against 15 barriers of small molecules on Ru, Rh, Ir and NiAl, derived from measurements (three are those of functionals that match molecular beams, one of them RPBE), the mean absolute error was 0.41 eV (46% of the mean size) in rev-vdW-DF2, 0.50 (55%) in r²SCAN+rVV10, 0.35 (39%) in optB88-vdW and 0.16 (18%) in RPBE. On average rev-vdW-DF2 put the 7 from the gas 0.56 eV (77%) too low, the 5 splittings on the surface 0.29 eV (31%) too low and the 3 recombinations 0.28 eV (22%) too high. In rev-vdW-DF2, 29 differences between them of over 0.2 eV (0.87 on average) were 58% off, and 86% had the right sign. So rev-vdW-DF2 missed our pass mark (0.2 eV and 25%, with differences under 50% off and 85% right in sign). RPBE met it. Trends between faces are barely tested. No measured case had a halogen, a precursor or a large ligand, or was on Mo or a silicide.", "A random 162 steps were searched again on PET-MAD alone, about three times as hard and from another seed. In rev-vdW-DF2 its top was over 0.1 eV lower (about 14% of a typical barrier) in 24, and that much higher in 11. Only 10 of the lower ones were converged saddles that lead to the products, and those were at most 0.5 eV lower.", "As a test of the program alone, VASP made r²SCAN+rVV10 single points on the same structures for 1099 steps of smaller fragments without spin. Its barriers differed from our DFT code's by a mean 0.004 eV (0.6% of their mean size), and by at most 0.03."], "outcome": "The top is a saddle that was converged on DFT's forces, with a negative curvature along its mode. DFT relaxations from its two sides gave the structures before and after it. Those could stop at 0.05 eV/Å, so either may be a shelf and no true minimum.", "top_above_the_reactants_eV": {"rev-vdW-DF2": 0.52, "r²SCAN+rVV10": 0.64, "optB88-vdW": 0.47, "RPBE": 0.16, "range": "0.48 eV, 107% of their mean size (0.17 eV without RPBE)"}, "reaction_energy_eV": {"rev-vdW-DF2": -0.71, "r²SCAN+rVV10": -0.66, "optB88-vdW": -0.66, "RPBE": -1.29, "range": "0.63 eV, 76% of their mean size (0.05 eV without RPBE)", "signs": "agree"}, "rates": {"about": "By transition-state theory, at kT/h over the highest in free energy of the top and the two sides, with no tunnelling, diffusion or count of equivalent paths. Where two fragments meet, a constant is per site, and is to be multiplied by both coverages. The adsorbate's atoms vibrate harmonically on a rigid slab, with imaginary modes and those under 50 cm⁻¹ raised to that, which understates the entropy of what is loosely bound.", "°C": [200, 300, 400], "forward": {"rev-vdW-DF2_zero_point_change_to_the_top_eV": -0.03, "rev-vdW-DF2_prefactor_over_the_top_at_300_°C_per_s": "1.7e+13", "log10_rate_constant_per_s": {"rev-vdW-DF2": [7.9, 8.9, 9.6], "r²SCAN+rVV10": [6.7, 7.9, 8.7], "optB88-vdW": [8.5, 9.4, 10.0], "RPBE": [11.8, 12.1, 12.3], "range": [5.1, 4.2, 3.6], "range_without_RPBE": [1.8, 1.5, 1.3]}}, "backward": {"rev-vdW-DF2_zero_point_change_to_the_top_eV": 0.03, "rev-vdW-DF2_prefactor_over_the_top_at_300_°C_per_s": "5.7e+11", "log10_rate_constant_per_s": {"rev-vdW-DF2": [-1.6, 0.7, 2.3], "r²SCAN+rVV10": [-2.4, 0.1, 1.8], "optB88-vdW": [-0.6, 1.5, 3.0], "RPBE": [-4.0, -1.2, 0.7], "range": [3.4, 2.7, 2.3], "range_without_RPBE": [1.8, 1.4, 1.2]}}}, "in_rev-vdW-DF2": {"apart": {"CF3C(O)2CHC(CF3)O*": "O to 1 Ru (×2); C to 1 Ru (×2); O to 2 Ru", "CHC(CF3)O*": "C to 3 Ru; C to 1 Ru; O to 1 Ru", "CF3C(O)O*": "O to 1 Ru (×2)"}, "along_the_path": {"before": {"eV_against_the_top_on_the_structures_mesh": -0.5, "parting_C3–C5_Å": 1.54, "bonded": "O to 1 Ru (×2); C to 1 Ru (×2); O to 2 Ru"}, "top": {"eV_against_the_top_on_the_structures_mesh": 0.0, "parting_C3–C5_Å": 1.98, "bonded": "O to 1 Ru (×3); C to 1 Ru"}, "after": {"eV_against_the_top_on_the_structures_mesh": -1.27, "parting_C3–C5_Å": 3.88, "bonded": "O to 1 Ru (×3); C to 2 Ru"}}, "at_the_top": {"bonds_to_the_slab_Å": {"O1–Ru(s)": [2.07], "C3–Ru(s)": [2.11], "O6–Ru(s)": [2.02], "O7–Ru(s)": [2.02]}, "own_bonds_Å": {"O1–C2": 1.28, "C2–C3": 1.41, "C5–O6": 1.32, "C5–O7": 1.32, "C5–C8": 1.56, "C8–F9": 1.35, "C8–F10": 1.35, "C8–F11": 1.35, "C2–C12": 1.54, "C12–F13": 1.34, "C12–F14": 1.35, "C12–F15": 1.37}, "bader_charge_e": -1.4, "bader_charges_e": {"O1": -1.06, "C2": 0.75, "C3": -0.24, "C5": 1.36, "O6": -1.04, "O7": -1.04, "C8": 1.78, "F9": -0.62, "F10": -0.63, "F11": -0.62, "C12": 1.76, "F13": -0.62, "F14": -0.63, "F15": -0.62}, "work_function_eV": {"clean": 5.29, "with_it": 5.79}, "d_band_centre_of_the_bonded_atoms_when_clean_eV": -1.46, "largest_move_of_a_slab_atom_Å": 0.05, "wavenumbers_cm-1": "413i 32 44 57 62 77 83 109 140 155 176 192 205 253 273 318 335 362 475 483 499 500 505 523 596 607 617 681 687 700 788 802 916 1030 1058 1070 1110 1125 1148 1158 1192 1234 1311 1390 3028", "structure_Å": "O1 0.00 0.00 2.07; C2 0.74 0.89 2.63; C3 0.99 2.18 2.12; H4 1.73 2.75 2.70; C5 -0.63 3.26 2.51; O6 -0.30 4.44 2.02; O7 -1.63 2.56 2.01; C8 -0.72 3.33 4.06; F9 0.38 3.88 4.60; F10 -0.90 2.11 4.61; F11 -1.78 4.10 4.41; C12 1.40 0.36 3.92; F13 0.56 -0.37 4.68; F14 1.93 1.34 4.67; F15 2.43 -0.46 3.54; Ru(s) -0.30 -0.03 0.03; Ru(s) 1.07 2.33 0.02; Ru(s) -0.29 4.69 0.02; Ru(s) -1.68 2.34 0.00"}}, "notes": ["Whatever has over nine atoms other than H is in a wider cell than the rest. Each energy is taken against its own cell's clean slab."], "run_times": ["a search for a fragment's poses with the learned potential PET-MAD (115 atoms): 979 s on 16 vCPUs (AMD EPYC).", "a search for a step's saddles with the learned potential PET-MAD (115 atoms): 867 s on 16 vCPUs (AMD EPYC).", "rev-vdW-DF2 search for a saddle and its ends in our DFT code, with the learned potential PET-MAD choosing the steps (115 atoms): 1,285 s on 16 vCPUs (AMD EPYC).", "rev-vdW-DF2 relaxation of a slab in our DFT code (100 atoms): 82 s on 16 vCPUs (AMD EPYC).", "rev-vdW-DF2 single point on a slab in our DFT code, with a search for lower electronic states, 2 runs (100 atoms): 47 to 779 s each on 16 vCPUs (AMD EPYC).", "r²SCAN+rVV10 single point on a slab in our DFT code, with a search for lower electronic states, 2 runs (100 to 115 atoms): 266 to 1,171 s each on 16 vCPUs (AMD EPYC, Intel Xeon).", "optB88-vdW single point on a slab in our DFT code, with a search for lower electronic states, 2 runs (100 to 115 atoms): 78 to 145 s each on 16 vCPUs (AMD EPYC).", "RPBE single point on a slab in our DFT code, with a search for lower electronic states, 2 runs (100 to 115 atoms): 54 to 122 s each on 16 vCPUs (AMD EPYC).", "searches for saddles and their ends with a learned potential, and not DFT (115 atoms): 27 s on one shared H100.", "a run of our DFT code that needed more memory (115 atoms): 2,349 s on 16 vCPUs (Intel Xeon).", "rev-vdW-DF2 single point on a slab in our DFT code, with a search for lower electronic states (115 atoms): 1,354 s on 32 vCPUs (Intel Xeon).", "rev-vdW-DF2 force constants of an adsorbate by finite differences in our DFT code, 3 runs (115 atoms): 1,352 to 2,018 s each on 16 vCPUs (AMD EPYC, Intel Xeon)."]}